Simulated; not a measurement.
{"material": "amorphous Zn₃₆In₃₂Sn₃₂ oxide", "family": "amorphous oxide semiconductors", "design": {"base": "In", "second": "Sn", "second_percent": 32, "third": "Zn", "third_percent": 36, "fourth": null, "fourth_percent": 0}, "nominal_atomic_percent": {"In": 12.9, "O": 59.68, "Sn": 12.9, "Zn": 14.52}, "method": "One cell of this glass, which learned potentials quenched from the melt and DFT then relaxed. One cell's values scatter about the glass's. Springs kept the hot anions from pairing. So fast a quench leaves more disorder than a real glass has, and the composition may really crystallise or unmix. VASP then calculated the cells in r²SCAN+rVV10 at one k-point, without spin. A cell counts as relaxed if no force is over 0.15 eV/Å. A learned potential proposes how the ions follow a strain or a field, and directions in which it slides are pinned. That can leave one cell's modulus a fifth too high. The moduli are Voigt's averages, an upper bound. Neighbours are counted within 1.32 times the cation's usual distance to its three nearest anions, and their means are over the cations. The mean bond length averages each kind of bond's median. The formation energy is from the elements' crystals and molecules, whose runs had their own cutoff and k-meshes, with no correction. The electrons' responses are plain r²SCAN's. ε∞ is from our DFT code, by perturbation theory on a 3×3×3 mesh, with the cells as VASP had relaxed them. The ions' part of κ is VASP's, with Born charges from a finite field at one k-point. The spectrum is VASP's, of independent electrons on a 3×3×3 mesh, with the empty bands raised by HSE06's shift. Tauc's line is fitted where α is 30,000 to 200,000 per cm, and no gap is given where it ends well below the cells' lowest transitions. The index is at 633 nm, from our DFT code's ε∞, with that spectrum's dispersion.", "check_against_measurements": {"summary": "Against measurements on dense films and bulk glasses of oxides and oxynitrides, this method's mean error, and its root-mean-square error in a change, were: density 1% low and 5% (45 cases); Young's modulus 18% low and 21% (29 cases); index 1% high and 3% (34 cases); dielectric constant κ 3% low and 37% (76 cases); Tauc gap 13% low and 23% (31 cases, and 1 with no value). Over amorphous materials of all sorts, they were 1% high and 2% for 50 bond lengths, and 1% high and 13% for 53 coordination numbers. No formation energy or thermal conductivity was compared. Those cases had ε∞ from VASP's finite field at one k-point, so the index and κ with our DFT code's ε∞ haven't been compared with measurements.", "properties": {"density": {"bar": "met", "least_change_taken_as_resolved": "12%"}, "Young's modulus": {"bar": "missed, with an error in a change of 21% (23% among films), against a bar of 11% and 64% for predicting no change", "least_change_taken_as_resolved": "26%"}, "refractive index": {"bar": "missed, with an error in a change of 4.1% among films, against a bar of 3.5% and 19% for predicting no change", "least_change_taken_as_resolved": "7%"}, "dielectric constant κ": {"bar": "missed, with an error in a change of 37% (45% among films), against a bar of 15% and 90% for predicting no change", "least_change_taken_as_resolved": "57%"}, "mean bond length": {"bar": "missed, with an error in a change of 2.7% among films, against a bar of 2% and 22% for predicting no change", "least_change_taken_as_resolved": "4%"}, "mean coordination number": {"bar": "missed, with an error in a change of 13% (15% among films), against a bar of 10% and 69% for predicting no change", "least_change_taken_as_resolved": "17%"}}}, "atoms_in_the_cell": {"In": 12, "O": 58, "Sn": 13, "Zn": 14}, "density_g_per_cm3": 6.552, "youngs_modulus_gpa": 113.5, "mean_coordination": 5.333, "mean_bond_length_angstrom": 2.082, "formation_energy_ev_per_atom": -1.715, "static_dielectric_constant": 15.302, "refractive_index": 2.191, "bulk_modulus_gpa": 111.815, "shear_modulus_gpa": 42.643, "electronic_dielectric_constant": 4.485, "hse06_gap_between_levels_at_gamma_ev": 2.015, "failures": [], "structure_from_the_learned_potential": {"cubic_cell_side_angstrom": 10.66, "positions_angstrom": {"In": [[7.705, 2.467, 6.257], [8.634, 9.328, 6.33], [0.545, 6.871, 9.299], [2.996, 9.395, 6.52], [10.032, 3.729, 8.476], [2.858, 2.828, 2.351], [3.586, 1.999, 5.471], [0.444, 1.374, 5.451], [7.496, 3.298, 10.553], [8.836, 0.931, 8.837], [0.034, 4.205, 1.055], [5.522, 8.542, 1.435]], "O": [[7.046, 8.71, 7.623], [4.456, 9.433, 10.486], [10.163, 7.978, 6.211], [9.141, 4.856, 2.208], [6.601, 5.29, 0.487], [7.242, 2.625, 1.802], [9.018, 4.748, 10.032], [9.66, 2.299, 10.284], [6.803, 8.222, 10.389], [2.307, 6.723, 5.64], [10.33, 5.819, 4.791], [3.343, 3.209, 7.979], [0.01, 1.965, 7.604], [1.503, 8.265, 10.505], [4.154, 6.869, 0.542], [7.536, 6.607, 6.038], [3.868, 0.995, 1.828], [1.84, 0.813, 9.879], [2.183, 3.703, 5.653], [1.792, 8.47, 7.966], [1.898, 7.311, 2.84], [0.685, 5.3, 7.772], [0.974, 2.425, 1.412], [1.599, 4.511, 2.738], [1.844, 9.266, 4.72], [9.849, 10.547, 4.804], [5.248, 7.861, 5.247], [4.541, 2.823, 3.711], [4.148, 10.636, 5.006], [6.492, 10.397, 2.541], [8.846, 4.162, 6.802], [10.03, 8.154, 3.089], [10.09, 10.206, 9.839], [6.228, 5.993, 8.726], [9.227, 0.05, 1.642], [3.605, 4.267, 0.892], [1.192, 5.657, 0.261], [4.692, 5.379, 6.36], [9.989, 2.92, 4.356], [3.324, 5.951, 8.79], [7.523, 9.215, 4.596], [2.029, 1.474, 3.955], [1.386, 10.215, 1.8], [4.671, 0.62, 8.663], [4.144, 8.863, 2.966], [5.575, 2.548, 6.297], [5.389, 3.288, 10.002], [6.953, 7.271, 2.471], [7.37, 2.59, 8.483], [7.555, 1.721, 4.244], [4.303, 5.725, 3.174], [2.197, 0.758, 6.654], [6.918, 4.703, 3.978], [9.233, 6.875, 8.439], [8.221, 0.573, 6.939], [7.299, 0.089, 9.972], [9.264, 7.497, 0.42], [4.496, 8.474, 7.912]], "Sn": [[5.911, 9.65, 9.022], [5.248, 2.454, 8.244], [7.864, 6.521, 9.932], [2.733, 5.886, 1.728], [2.733, 5.133, 6.994], [8.302, 3.431, 3.336], [9.397, 6.087, 6.551], [2.795, 10.361, 3.244], [0.687, 7.602, 4.558], [8.384, 10.608, 3.424], [0.225, 0.799, 0.66], [5.783, 7.056, 7.033], [4.728, 5.204, 10.091]], "Zn": [[7.01, 7.236, 4.346], [0.679, 8.376, 1.602], [8.494, 9.391, 0.263], [3.598, 0.478, 10.624], [0.761, 4.279, 4.446], [1.189, 9.75, 9.163], [1.94, 1.87, 8.235], [6.053, 5.491, 2.325], [3.677, 7.228, 4.257], [5.72, 1.579, 2.57], [8.923, 6.822, 2.264], [3.296, 7.931, 9.543], [5.078, 4.465, 4.674], [5.614, 9.649, 4.312]]}}, "structure_relaxed_by_dft": {"cubic_cell_side_angstrom": 10.648, "positions_angstrom": {"In": [[7.704, 2.459, 6.232], [8.629, 9.322, 6.342], [0.55, 6.876, 9.278], [2.993, 9.378, 6.514], [10.026, 3.737, 8.457], [2.859, 2.83, 2.358], [3.578, 1.99, 5.471], [0.442, 1.36, 5.457], [7.487, 3.293, 10.537], [8.845, 0.94, 8.821], [0.028, 4.19, 1.04], [5.524, 8.541, 1.443]], "O": [[7.036, 8.702, 7.618], [4.466, 9.436, 10.483], [10.152, 7.972, 6.2], [9.134, 4.848, 2.209], [6.598, 5.284, 0.487], [7.246, 2.618, 1.793], [9.013, 4.749, 10.021], [9.667, 2.309, 10.276], [6.809, 8.22, 10.379], [2.3, 6.714, 5.627], [10.304, 5.818, 4.769], [3.341, 3.208, 7.961], [0.0, 1.958, 7.598], [1.511, 8.265, 10.492], [4.156, 6.87, 0.547], [7.522, 6.59, 6.037], [3.868, 0.99, 1.835], [1.847, 0.811, 9.876], [2.169, 3.691, 5.65], [1.767, 8.447, 7.934], [1.858, 7.309, 2.823], [0.683, 5.302, 7.745], [0.977, 2.418, 1.428], [1.59, 4.514, 2.729], [1.842, 9.258, 4.718], [9.845, 10.522, 4.81], [5.238, 7.854, 5.251], [4.538, 2.821, 3.713], [4.149, 10.624, 5.008], [6.499, 10.357, 2.52], [8.841, 4.157, 6.785], [9.977, 8.178, 3.096], [10.084, 10.194, 9.818], [6.222, 5.989, 8.722], [9.222, 0.066, 1.63], [3.584, 4.259, 0.876], [1.18, 5.653, 0.245], [4.686, 5.37, 6.369], [9.977, 2.904, 4.358], [3.317, 5.946, 8.78], [7.511, 9.198, 4.614], [2.024, 1.469, 3.957], [1.366, 10.192, 1.811], [4.679, 0.628, 8.65], [4.134, 8.845, 2.969], [5.572, 2.552, 6.276], [5.376, 3.281, 9.994], [6.941, 7.259, 2.468], [7.371, 2.601, 8.466], [7.553, 1.689, 4.224], [4.288, 5.713, 3.165], [2.193, 0.744, 6.661], [6.915, 4.691, 3.976], [9.221, 6.876, 8.427], [8.202, 0.574, 6.934], [7.298, 0.111, 9.95], [9.278, 7.492, 0.427], [4.483, 8.468, 7.908]], "Sn": [[5.912, 9.643, 9.017], [5.252, 2.464, 8.227], [7.864, 6.518, 9.927], [2.717, 5.888, 1.721], [2.721, 5.135, 6.98], [8.298, 3.417, 3.331], [9.387, 6.084, 6.539], [2.787, 10.344, 3.235], [0.673, 7.603, 4.543], [8.396, 10.555, 3.417], [0.238, 0.795, 0.657], [5.773, 7.05, 7.034], [4.722, 5.202, 10.081]], "Zn": [[6.994, 7.23, 4.343], [0.634, 8.363, 1.578], [8.489, 9.392, 0.261], [3.62, 0.502, 10.608], [0.754, 4.278, 4.438], [1.205, 9.744, 9.142], [1.938, 1.865, 8.236], [6.04, 5.471, 2.326], [3.674, 7.221, 4.245], [5.732, 1.568, 2.595], [8.903, 6.81, 2.27], [3.3, 7.932, 9.557], [5.083, 4.448, 4.694], [5.614, 9.642, 4.319]]}}, "run_times": ["r²SCAN response to a field in our DFT code, 4 runs (97 to 104 atoms): 27 to 33 s each on one H100."]}